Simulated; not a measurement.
{"formula": "Rb2Re3S6", "space_group": "C2/c", "property": "relaxed structure and formation energy", "method": {"name": "r²SCAN", "program": "our DFT code", "known_error": "On compounds other than oxides and halides in our tests, it missed measured formation enthalpies by 0.06 eV per atom and volumes by 1.6% on average. Its competing phases and elements may have used any of our builds. Put on one zero, their energies agreed within 0.13 meV per atom in nine of ten, but about one magnetic run in fifty ended in another state."}, "notes": ["A learned potential took the relaxation's first steps, and DFT finished it. No distortion of lower symmetry was looked for, except any that an order of spins or orbitals brings, so the crystal may be unstable against one.", "The values with spin–orbit coupling rest on a further run, with no atom moved. All the others leave it out. In our tests on six compounds, our DFT code and VASP differed by 0.01 eV per atom on average in the coupling's effect on the formation energy.", "The hull is built from a list of measured and predicted phases of these elements, in the same method. Most of those were relaxed by a learned potential and then loosely by DFT, which in a few left the potential's cell as it was.", "In our tests the cohesive energies of 22 transition metals missed by 0.4 eV per atom on average, and a compound carries its elements' errors in proportion.", "A label such as Rb1 counts that element's sites, in the structure's order.", "The formation energy is relative to bcc Rb, hcp Re and orthorhombic S₈.", "Our list of phases has no other structure of this formula, so none was compared.", "The gap in r²SCAN is typically 20 to 30% too narrow, by our tests."], "values": {"formation_energy_eV_per_atom": -0.941, "energy_above_hull_meV_per_atom": 0, "cohesive_energy_eV_per_atom": 4.75, "band_gap_eV": 1.63, "gap_is_direct": true, "least_direct_gap_eV": 1.63, "density_g_per_cm3": 6.05, "volume_Å3_per_atom": 23.02, "magnetic_order": "none", "formation_energy_with_spin_orbit_eV_per_atom": -0.918, "band_gap_with_spin_orbit_eV": 1.59, "least_direct_gap_with_spin_orbit_eV": 1.59, "dimensions_of_bonding": 3, "is_polar": false, "nearest_neighbours_Å": {"S–S": 2.14, "Re–S": 2.38, "Rb–S": 3.18}, "neighbours": {"Rb1": "10 S (6 at 3.26 to 3.51 and 4 at 4.02 to 4.13 Å), 3 Rb (2 at 3.63 and 1 at 4.03 Å) and 2 Re at 4.03 Å", "Rb2": "8 S at 3.19 to 3.55 Å", "Rb3": "8 S at 3.18 to 3.76 Å and 2 Rb at 3.63 and 3.74 Å [1 more S at 4.12 Å]", "Re1, Re2 and Re3": "5 S at 2.38 to 2.51 Å and 4 Re at 2.61 to 2.63 Å", "S1": "1 S at 2.14 Å, 1 Re at 2.51 Å (S–S–Re 114°) and 4 Rb (3 at 3.33 to 3.38 and 1 at 4.02 Å)", "S2": "3 Re (1 at 2.43 and 2 at 2.44 Å) and 5 Rb at 3.51 to 4.13 Å", "S3": "2 Re at 2.48 Å (126° apart) and 3 Rb (2 at 3.27 and 1 at 3.35 Å)", "S4 and S6": "3 Re at 2.39 to 2.42 Å and 2 Rb at 3.18 to 3.35 Å", "S5": "3 Re (1 at 2.38, 1 at 2.40 and 1 at 2.42 Å) and 1 Rb at 3.19 Å"}, "lowest_mixture_of_other_formulas": [{"formula": "Rb4Re6S13", "space_group": "C2/c", "share_of_atoms": 0.904, "formation_energy_eV_per_atom": -0.916, "structure_is_from": "the Materials Project"}, {"formula": "Rb5Re3S7", "space_group": "P1", "share_of_atoms": 0.074, "formation_energy_eV_per_atom": -1.053, "structure_is_from": "the Materials Project"}, {"formula": "Re", "share_of_atoms": 0.022}], "energy_above_that_mixture_meV_per_atom": -36}, "structure": {"cell": {"a": 17.035, "b": 9.877, "c": 12.045, "beta": 91.45}, "sites": [["Rb", "4e", 0, 0.1264, 0.25], ["Rb", "4e", 0, 0.7183, 0.25], ["Rb", "8f", 0.1132, 0.2441, 0.0181], ["Re", "8f", 0.1578, 0.3453, 0.4786], ["Re", "8f", 0.2099, 0.1108, 0.4122], ["Re", "8f", 0.2096, 0.1693, 0.6253], ["S", "8f", 0.0318, 0.4664, 0.4296], ["S", "8f", 0.0892, 0.1339, 0.5159], ["S", "8f", 0.1516, 0.0711, 0.7943], ["S", "8f", 0.1663, 0.2868, 0.2854], ["S", "8f", 0.1657, 0.3946, 0.6734], ["S", "8f", 0.2394, 0.4608, 0.9436]], "relaxed_in": "r²SCAN", "before_relaxation": {"source": "a calculated one from the Materials Project", "space_group": "C2/c", "cell": {"a": 17.028, "b": 9.883, "c": 12.068, "beta": 91.31}, "sites": [["Rb", "4e", 0, 0.1192, 0.25], ["Rb", "4e", 0, 0.7162, 0.25], ["Rb", "8f", 0.1139, 0.247, 0.0197], ["Re", "8f", 0.1573, 0.3454, 0.4782], ["Re", "8f", 0.2098, 0.1089, 0.4135], ["Re", "8f", 0.2095, 0.1709, 0.6266], ["S", "8f", 0.0313, 0.4664, 0.4297], ["S", "8f", 0.0889, 0.1337, 0.5178], ["S", "8f", 0.1522, 0.075, 0.7971], ["S", "8f", 0.1658, 0.2836, 0.2858], ["S", "8f", 0.1656, 0.3972, 0.6724], ["S", "8f", 0.2394, 0.4615, 0.9405]]}}, "notes_on_the_results": {"notes": ["Its formula gives only the ratio of its atoms. Judged by their distances, some form S2 groups.", "Through its 5 S, Re1 shares edges with 4 Re. Through their 5 S, Re2 and Re3 each share edges with 4 Re, and a corner with 1 Re (Re–S–Re 126°). That count leaves out Rb.", "The relaxed crystal is itself among the listed phases, one from the Materials Project, and the Materials Project or the COD lists a sample in its space group.", "No moments survive from a start with parallel spins.", "The band gap is direct, at the zone-boundary point k = (1, 0, 0). Here k is in the reciprocal axes of the conventional cell."]}, "run_times": {"relaxation_and_ground_state": ["The learned potential PET-MAD, first guess at the structure, which DFT may not use (44 atoms): 16 s on 4 vCPUs (AMD EPYC).", "Our DFT code, r²SCAN single point, 2 runs (44 atoms): 18 s (36 k-points) and 28 s (16 k-points, spin-polarised) on 16 vCPUs (AMD EPYC).", "Our DFT code, r²SCAN single point (44 atoms, 9 k-points): 19 s on 4 vCPUs (AMD EPYC).", "Our DFT code, r²SCAN relaxation (44 atoms, 16 k-points, 8 steps): 33 s on 16 vCPUs (AMD EPYC).", "Our DFT code, r²SCAN single point with band energies, 2 runs (44 atoms, 16 k-points): 27 s (bands at 29 k-points) and 33 s (bands at 40 k-points) on 16 vCPUs (AMD EPYC).", "Our DFT code, r²SCAN+SOC single point with band energies (44 atoms, 9 k-points, bands at 7 k-points): 40 s on 16 vCPUs (AMD EPYC).", "Together these used 50 vCPU-minutes."]}}